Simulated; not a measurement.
{"formula": "Fe5O4F8", "space_group": "Cmmm", "property": "refractive index and optical absorption", "method": {"name": "r²SCAN+U by independent particles, moved to HSE06's gap, without excitons, local fields, phonons or spin–orbit coupling", "program": "dft", "known_error": "We have no test on magnets, and in our tests on 54 other crystals with direct gaps over 1.2 eV, it missed the refractive index measured below the gap by 3% on average."}, "notes": ["In a magnet one shift for all transitions is crude, and those within an ion's own shell, which colour many such crystals, are missing.", "The onsets share the error of HSE06's gap. In our tests on 44 magnetic insulators of 3d metals, HSE06 missed the measured gap, mostly an edge of absorption, by 0.7 eV on average, and was usually too wide.", "Coordinates of k are in the reciprocal axes of the conventional cell.", "The remaining notes are on the crystal's structure and ground state.", "In our tests on five chlorides and bromides, the gap in r²SCAN with a U was up to 1.5 eV too narrow. We have tested no fluoride, whose gap may be several eV too narrow.", "r²SCAN+U can choose the wrong magnetic order, or give one to a crystal that really has none."], "caution": "The crystal's structure or ground state is in some doubt; see the notes after the results.", "structure": {"cell": {"a": 6.369, "b": 6.869, "c": 8.789}, "sites": [["Fe", "2a", 0, 0, 0], ["Fe", "4k", 0, 0, 0.327], ["Fe", "4l", 0, 0.5, 0.1804], ["O", "8o", 0.1958, 0, 0.156], ["F", "4h", 0.194, 0, 0.5], ["F", "4i", 0, 0.3091, 0], ["F", "8n", 0, 0.2889, 0.322]], "relaxed_in": "r²SCAN+U (U = 2.5 eV on Fe)", "starting_structure": "a calculated one from the Materials Project"}, "values": {"refractive_index_at_long_wavelengths": 2.04, "electronic_permittivity": 4.14, "refractive_index_at_589_nm": 2.28, "refractive_index_at_589_nm_by_polarisation": {"along a": 2.57, "along b": 1.76, "along c": 2.43}, "birefringence_at_long_wavelengths": 0.494, "birefringence_at_589_nm": 0.81, "abbe_number": null, "onset_of_direct_absorption_at_1_per_μm_eV": 2.57, "onset_above_band_gap_eV": 0.42, "onset_of_direct_absorption_at_10_per_μm_eV": 2.57, "direct_absorption_at_589_nm_per_μm": 0, "efficiency_of_an_ideal_solar_cell_0.5_μm_thick_by_direct_absorption_percent": 9.1}, "ground_state": {"method": "r²SCAN+U", "program": "dft", "energy_above_hull_meV_per_atom": 63, "magnetic_order": "ferrimagnetic", "kind_of_order_is_decided_in_this_method": false}, "notes_on_the_results": {"notes": ["Every transition is moved up by 1.12 eV, which makes the least direct gap 2.57 eV, as in HSE06. The band gap in HSE06 is 2.15 eV, and without a phonon or the flip of a spin nothing is absorbed between the two.", "The transition across r²SCAN+U's least direct gap, at a point near k = (0.56, 0, 0.5), is weak: its Kane energy 2|p|²/m is 0.61 eV, as a mean over polarisations (0.00 along a, 0.00 along b and 1.8 along c). The first transition at that point whose mean Kane energy is 1 eV or more lies 1.65 eV higher. But absorption is strong just above that gap, so the transition across the least direct gap doesn't describe the edge.", "Some polarisation reaches 1 per μm at 2.57 eV, and at 3.88 eV all of them do, a spread of 1.31 eV. By axis, it is first reached at 2.57 eV along a, 3.88 eV along b and 2.57 eV along c.", "Up to 10 eV, the mean ε₂, smoothed by 0.1 eV, has peaks of 5.0 at 2.7 eV, 0.90 at 3.4 eV, 4.4 at 4.8 eV and 3.1 at 7.2 eV.", "The mean index rises by 1.1917 from 656 to 486 nm, for an Abbe number of 1.1, which doesn't count, since the crystal absorbs at or near those wavelengths.", "Sunlight (AM1.5G) offers 11.5 mA/cm² above the band gap of 2.15 eV, of which a film 500 nm thick on a mirror, with no reflection at its front, absorbs 5.4 by direct transitions. With only the radiative loss of a perfect absorber with that gap, a film's efficiency would be 9.1%.", "The remaining notes are on the crystal's structure and ground state.", "Learned potentials relaxed some other structures of this formula and put them higher, and DFT didn't calculate them, so one may still be lower.", "The magnetic order is undecided, since the lowest states are too close to rank with confidence.", "The gap depends on the order: in r²SCAN+U and on the same k-points, another state, with opposed spins and no net moment, has a gap that is 0.10 eV wider."]}, "run_times": {"this_property": ["HSE06 single point with band energies (17 atoms, 63 k-points, bands at 12 k-points, spin-polarised): 56 s on 16 vCPUs (AMD EPYC).", "r²SCAN+U single point with independent-particle optics (17 atoms, 240 k-points, 120-point k-mesh for the optics, 152 bands, k·p interpolation between the k-points, spin-polarised): 44 s on 16 vCPUs (AMD EPYC).", "r²SCAN+U single point with independent-particle optics (17 atoms, 240 k-points, 1 k-point for the optics, 47 empty bands, spin-polarised): 49 s on 16 vCPUs (AMD EPYC).", "Together these used 40 vCPU-minutes."]}}